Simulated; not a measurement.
{"formula": "Co2Ni5Rh", "space_group": "Pbam", "property": "Bader charges", "method": {"name": "r²SCAN, with Bader's analysis of the density", "program": "our DFT code", "known_error": "In our tests on over 100 crystals, our DFT code's and VASP's mean charges of an element differed by 0.01 e in the median, and by about 0.3 e at most, in perchlorates, where our DFT code's match a calculation with all the electrons."}, "notes": ["A Bader charge is not an oxidation state: in a salt it's usually smaller, and in an alloy it also counts how the atoms share the space.", "Our own script averages the atoms' charges, and gives any maximum of the density on a bond between two like atoms of a non-metal or metalloid to those atoms.", "Electrons between the atoms, as in an electride, count as an atom's unless the density has a maximum there.", "The remaining notes are on the crystal's structure and ground state.", "r²SCAN puts the magnetic metals Cr, Fe and Co too low in energy beside many of their compounds, so one that has been made can seem unstable, most of all where that element is among its competing phases.", "r²SCAN can give a metal moments that are too large, or that the real one lacks, and can choose the wrong order."], "caution": "The crystal's structure or ground state is in some doubt; see the notes after the results.", "values": {"mean_charges_e": {"Co": 0.29, "Ni": -0.03, "Rh": -0.4}, "mean_basin_volumes_Å3": {"Co": 10.3, "Ni": 10.8, "Rh": 14.5}}, "structure": {"cell": {"a": 5.066, "b": 10.127, "c": 3.471}, "sites": [["Co", "4g", 0.2503, 0.128, 0], ["Ni", "2b", 0, 0, 0.5], ["Ni", "4g", 0.2379, 0.8721, 0], ["Ni", "4h", 0.0079, 0.2487, 0.5], ["Rh", "2d", 0, 0.5, 0.5]], "relaxed_in": "r²SCAN", "starting_structure": "a calculated one from the Alexandria database"}, "ground_state": {"method": "r²SCAN", "program": "our DFT code", "energy_above_hull_meV_per_atom": 12, "magnetic_order": "ferromagnetic"}, "notes_on_the_results": {"notes": ["The remaining notes are on the crystal's structure and ground state.", "The ground state leaves out spin–orbit coupling, which is strong on Rh, and can change or remove the moments, and with them the order and any gap."]}, "run_times": {"this_property": ["Our DFT code, r²SCAN single point with Bader charges (16 atoms, 512 k-points, spin-polarised): 3.5 min on 16 vCPUs (Intel Xeon)."]}}